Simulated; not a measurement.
{"formula": "Cu3Ga3Te4Se2", "space_group": "C2", "property": "relaxed structure and formation energy", "method": {"name": "r²SCAN+rVV10", "program": "dft", "known_error": "On compounds with a large volume per atom in our tests, it missed measured formation enthalpies by 0.06 eV per atom and volumes by 1.7% on average. Its competing phases and elements may have used any of our builds. Put on one zero, their energies agreed within 0.13 meV per atom in nine of ten, but about one magnetic run in fifty ended in another state."}, "notes": ["A learned potential took the relaxation's first steps, and DFT finished it. No distortion of lower symmetry was looked for, except any that an order of spins or orbitals brings, so the crystal may be unstable against one.", "The values with spin–orbit coupling rest on a further run, with no atom moved. All the others leave it out.", "The hull is built from a list of measured and predicted phases of these elements, in the same method. Most of those were relaxed by a learned potential and then loosely by DFT, which in a few left the potential's cell as it was.", "In our tests the cohesive energies of 22 transition metals missed by 0.4 eV per atom on average, and a compound carries its elements' errors in proportion.", "A label such as Cu1 counts that element's sites, in the structure's order.", "The formation energy is relative to fcc Cu, α-Ga, trigonal Te and trigonal Se.", "The relaxed crystal is itself among the listed phases, one from the Materials Project.", "r²SCAN+rVV10 puts Cu's and Ag's filled d levels too high, so such a compound's gap is typically 0.6 to 1.1 eV too narrow, and can close.", "With spin–orbit coupling a gap in r²SCAN+rVV10 is usually too narrow, so it needn't be nearer the real one than the gap without."], "caution": "Some of these results are doubtful; see the notes after them.", "values": {"formation_energy_eV_per_atom": -0.383, "energy_above_hull_meV_per_atom": 17, "cohesive_energy_eV_per_atom": 3.46, "band_gap_eV": 0.65, "gap_is_direct": true, "least_direct_gap_eV": 0.65, "density_g_per_cm3": 5.9, "volume_Å3_per_atom": 25.05, "magnetic_order": "none", "formation_energy_with_spin_orbit_eV_per_atom": -0.377, "band_gap_with_spin_orbit_eV": 0.52, "least_direct_gap_with_spin_orbit_eV": 0.52, "dimensions_of_bonding": 3, "is_polar": true, "nearest_neighbours_Å": {"Cu–Se": 2.4, "Ga–Se": 2.46, "Cu–Te": 2.54}, "neighbours": {"Cu1": "2 Se at 2.43 and 2.44 Å and 2 Te at 2.55 Å [CuSe₂Te₂ tetrahedron, angles 104 to 117°]", "Cu2 and Cu3": "1 Se at 2.40 to 2.41 Å and 3 Te at 2.54 to 2.56 Å [CuSeTe₃ tetrahedron, angles 105 to 114°]", "Ga1": "2 Se at 2.46 and 2.48 Å and 2 Te at 2.61 Å [GaSe₂Te₂ tetrahedron, angles 107 to 114°]", "Ga2 and Ga3": "1 Se at 2.46 Å and 3 Te at 2.61 to 2.64 Å [GaSeTe₃ tetrahedron, angles 106 to 113°]", "Te1, Te2, Te3 and Te4": "2 Cu at 2.54 to 2.56 Å and 2 Ga at 2.61 to 2.64 Å", "Se1, Se2 and Se3": "2 Cu at 2.40 to 2.44 Å and 2 Ga at 2.46 to 2.48 Å"}, "shortest_distances_of_other_pairs_Å": {"Cu–Cu": 3.87, "Cu–Ga": 3.91, "Ga–Ga": 3.96}, "lowest_mixture_of_other_formulas": [{"formula": "CuGaTe2", "space_group": "I-42d", "share_of_atoms": 0.667, "formation_energy_eV_per_atom": -0.32, "structure_is_from": "the Materials Project"}, {"formula": "CuGaSe2", "space_group": "I-42d", "share_of_atoms": 0.333, "formation_energy_eV_per_atom": -0.561, "structure_is_from": "the Materials Project"}], "energy_above_that_mixture_meV_per_atom": 17}, "structure": {"cell": {"a": 35.382, "b": 5.875, "c": 5.86, "beta": 99.27}, "sites": [["Cu", "4c", 0.0363, 0, 0.2854], ["Cu", "4c", 0.1253, 0.5145, 0.3844], ["Cu", "4c", 0.2057, 0.5201, 0.9399], ["Ga", "4c", 0.0385, 0.498, 0.7887], ["Ga", "4c", 0.1246, 0.9961, 0.865], ["Ga", "4c", 0.2066, 0.9907, 0.4686], ["Te", "4c", 0.0812, 0.2501, 0.5629], ["Te", "4c", 0.0811, 0.7529, 0.0913], ["Te", "4c", 0.1663, 0.2633, 0.1652], ["Te", "4c", 0.2499, 0.2538, 0.7637], ["Se", "2a", 0, 0.2501, 0], ["Se", "2b", 0, 0.7478, 0.5], ["Se", "4c", 0.1649, 0.7494, 0.6637]], "relaxed_in": "r²SCAN+rVV10", "before_relaxation": {"source": "a calculated one from the Materials Project", "space_group": "C2", "cell": {"a": 36.034, "b": 5.968, "c": 5.959, "beta": 99.42}, "sites": [["Cu", "4c", 0.0383, 0, 0.2878], ["Cu", "4c", 0.1263, 0.5092, 0.3862], ["Cu", "4c", 0.2067, 0.5095, 0.9452], ["Ga", "4c", 0.0384, 0.497, 0.7897], ["Ga", "4c", 0.1258, 0.9885, 0.8658], ["Ga", "4c", 0.2068, 0.9866, 0.4682], ["Te", "4c", 0.0822, 0.2488, 0.5682], ["Te", "4c", 0.0822, 0.7487, 0.0938], ["Te", "4c", 0.1667, 0.2591, 0.1666], ["Te", "4c", 0.25, 0.2487, 0.7631], ["Se", "2a", 0, 0.245, 0], ["Se", "2b", 0, 0.7509, 0.5], ["Se", "4c", 0.1663, 0.7408, 0.6662]]}}, "notes_on_the_results": {"notes": ["With a gap as narrow as this crystal's, r²SCAN+rVV10 can put the wrong valley lowest, as it does in Ge.", "Through its 2 Te and 2 Se, Cu1 shares corners with 4 Cu (Cu–Se/Te–Cu 105 to 117°) and 8 Ga. Through their 3 Te and 1 Se, Cu2 and Cu3 each share corners with 4 Cu (Cu–Se/Te–Cu 109 to 117°) and 8 Ga. Through its 2 Te and 2 Se, Ga1 shares corners with 8 Cu and 4 Ga (Ga–Se/Te–Ga 107°). Through their 3 Te and 1 Se, Ga2 and Ga3 each share corners with 8 Cu and 4 Ga (Ga–Se/Te–Ga 106 to 109°).", "Another structure of this formula, one from the Materials Project in space group Cc, is level with the crystal, and has nearly the same volume.", "No moments survive from a start with parallel spins.", "The band gap is direct, at Γ.", "Its band edges weren't searched for again with spin–orbit coupling, so its gap with that may be too wide."]}, "run_times": {"relaxation_and_ground_state": ["The learned potential PET-MAD, first guess at the structure, which DFT may not use (24 atoms): 11 s on 4 vCPUs (AMD EPYC).", "r²SCAN+rVV10 single point, 2 runs (24 atoms): 19 s (20 k-points, spin-polarised) and 26 s (80 k-points) on 16 vCPUs (AMD EPYC).", "r²SCAN+rVV10 single point, 2 runs (24 atoms): 47 s (25 k-points) and 7.8 min (160 k-points) on 4 vCPUs (Intel Xeon).", "r²SCAN+rVV10 relaxation (24 atoms, 35 k-points, 5 steps): 51 s on 16 vCPUs (AMD EPYC).", "r²SCAN+rVV10 single point with band energies, 2 runs (24 atoms, 42 k-points): 44 s (bands at 5 k-points) and 3.8 min (bands at 62 k-points) on 4 vCPUs.", "r²SCAN+rVV10+SOC single point with band energies (24 atoms, 25 k-points, bands at 11 k-points): 70 s on 16 vCPUs (AMD EPYC).", "Together these used 98 vCPU-minutes."]}}